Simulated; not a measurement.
{"formula": "Cu2HgSiTeS3", "space_group": "Cm", "property": "Seebeck coefficient against doping and temperature", "of": {"carriers": "electrons"}, "method": {"name": "Boltzmann equation at a constant relaxation time, on HSE06's bands with spin–orbit coupling, as our own script fitted them to its levels and r²SCAN's", "program": "The DFT code and BoltzTraP2 26.3.1", "known_error": "In our tests on 16 doped crystals with gaps under 1 eV in r²SCAN, it missed 66 measured coefficients by 20 μV/K in the median, and nine in ten by under 70."}, "notes": ["BoltzTraP2 interpolated the bands from 568 k-points that symmetry leaves distinct, and misses further points near the edges by about 1 meV.", "Each mass is that of one parabolic band with as many electrons and the same conductivity or Seebeck coefficient.", "The values without an axis are for grains of all orientations side by side. In so low a symmetry the axes are the conductivity's principal ones, which are found anew at each doping and temperature.", "While one sign of carrier conducts, the coefficient depends on how the relaxation time changes with energy, and not on its length. The second set of values has scattering in proportion to the density of states, which in doped crystals missed measurements by more, nearly always falling short, and sometimes had the wrong sign.", "Doping only moves the Fermi level in the static crystal's bands, which is crude at 10²¹ per cm³. Phonon drag and polarons are left out, and whether the crystal can be so doped or so heated isn't calculated.", "The remaining notes are on the crystal's structure and ground state.", "r²SCAN puts Cu's and Ag's filled d levels too high, so such a compound's gap is typically 0.6 to 1.1 eV too narrow, and can close."], "caution": "Some of these results are doubtful; see the notes after them.", "values": {"net_doping_per_cm3": [1e+18, 1e+19, 1e+20, 1e+21], "seebeck_coefficient_microvolt_per_K": {"300 K": [-305, -148, -56, null], "600 K": [-433, -249, -107, null], "900 K": [-507, -316, -152, null]}, "seebeck_coefficient_with_scattering_by_density_of_states_microvolt_per_K": {"300 K": [-229, -69, -23, null], "600 K": [-333, -152, -47, null], "900 K": [-404, -215, -73, null]}, "seebeck_coefficient_by_axis_microvolt_per_K": {"best conducting": {"300 K": [-307, -148, -61, null], "600 K": [-433, -262, -116, null], "900 K": [-522, -330, -162, null]}, "second": {"300 K": [-314, -158, -55, null], "600 K": [-448, -248, -106, null], "900 K": [-507, -315, -152, null]}, "third": {"300 K": [-293, -134, -47, null], "600 K": [-412, -228, -90, null], "900 K": [-481, -290, -128, null]}}, "conductivity_over_relaxation_time_1e18_per_ohm_m_s": {"300 K": [0.13, 1.2, 9.9, null], "600 K": [0.11, 1.1, 9.4, null], "900 K": [0.1, 1.0, 8.9, null]}, "conductivity_over_relaxation_time_by_axis_1e18_per_ohm_m_s": {"best conducting": {"300 K": [0.14, 1.4, 12, null], "600 K": [0.13, 1.3, 12, null], "900 K": [0.12, 1.2, 12, null]}, "second": {"300 K": [0.13, 1.3, 11, null], "600 K": [0.13, 1.3, 11, null], "900 K": [0.12, 1.1, 10, null]}, "third": {"300 K": [0.11, 0.95, 6.0, null], "600 K": [0.084, 0.78, 5.6, null], "900 K": [0.067, 0.65, 5.0, null]}}, "undoped_seebeck_coefficient_microvolt_per_K": {"900 K": -380}, "undoped_seebeck_coefficient_with_scattering_by_density_of_states_microvolt_per_K": {"900 K": -653}, "undoped_seebeck_coefficient_by_axis_microvolt_per_K": {"best conducting": {"900 K": -266}, "second": {"900 K": -524}, "third": {"900 K": -384}}, "undoped_conductivity_over_relaxation_time_1e18_per_ohm_m_s": {"900 K": 0.0054}, "undoped_conductivity_over_relaxation_time_by_axis_1e18_per_ohm_m_s": {"best conducting": {"900 K": 0.0071}, "second": {"900 K": 0.0055}, "third": {"900 K": 0.0036}}, "undoped_carriers_of_each_sign_per_cm3": {"900 K": 4.1e+16}, "fermi_level_above_the_conduction_band_bottom_eV": {"300 K": [-0.02, 0.06, 0.23, null], "600 K": [-0.11, 0.02, 0.21, null], "900 K": [-0.24, -0.05, 0.18, null]}, "conductivity_mass_in_electron_masses": {"300 K": [0.22, 0.23, 0.29, null], "600 K": [0.25, 0.25, 0.3, null], "900 K": [0.28, 0.28, 0.32, null]}, "seebeck_mass_in_electron_masses": {"300 K": [0.23, 0.28, 0.41, null], "600 K": [0.31, 0.34, 0.42, null], "900 K": [0.37, 0.38, 0.45, null]}, "highest_power_factor_over_relaxation_time_1e10_W_per_m_K2_s": {"300 K": 3.4, "600 K": 11, "900 K": 23}, "doping_at_that_power_factor_per_cm3": {"300 K": 4e+19, "600 K": 9e+19, "900 K": 6e+20}, "seebeck_coefficient_at_that_power_factor_microvolt_per_K": {"300 K": -87, "600 K": -114, "900 K": -76}, "with_a_coefficient_of_at_least_100_microvolt_per_K": {"highest_power_factor_over_relaxation_time_1e10_W_per_m_K2_s": {"300 K": 3.4, "900 K": 22}, "doping_at_that_power_factor_per_cm3": {"300 K": 3e+19, "900 K": 3e+20}, "seebeck_coefficient_at_that_power_factor_microvolt_per_K": {"300 K": -101, "900 K": -100}}, "gap_of_these_bands_eV": 1.21}, "structure": {"cell": {"a": 8.026, "b": 7.975, "c": 6.559, "beta": 125.86}, "sites": [["Cu", "4b", 0, 0.2242, 0], ["Hg", "2a", 0.4974, 0, 0.4831], ["Si", "2a", 0.9566, 0, 0.454], ["Te", "2a", 0.341, 0, 0.7563], ["S", "2a", 0.8876, 0, 0.7272], ["S", "4b", 0.348, 0.2834, 0.2122]], "relaxed_in": "r²SCAN", "starting_structure": "a calculated one from the Open Quantum Materials Database"}, "ground_state": {"method": "r²SCAN", "program": "dft", "energy_above_hull_meV_per_atom": 91, "magnetic_order": "none"}, "notes_on_the_results": {"notes": ["The bands are r²SCAN's, corrected by a fit to HSE06's own levels at 44 k-points. Near the edges the fit misses a point that is left out of it by about 7 meV, on average.", "The bands have a gap of 1.21 eV, against a gap of 0.53 eV in r²SCAN with spin–orbit coupling.", "Within 0.3 eV of their bottom, the conduction bands have minima at Γ (one valley) and at the zone-boundary point k = (0, 1, 0) (one valley, 0.09 eV higher). Here k is in the reciprocal axes of the conventional cell. Near the valence band's top the fit misses one of HSE06's own levels by 36 meV. Valleys with a barrier of under 15 meV between them count as one.", "The undoped values hang on the gap, and the coefficient above all on the assumption that electrons and holes have the same relaxation time. At 900 K they hold only for a perfect crystal, since a real one's defects can outnumber so few carriers. At 300 and 600 K the gap is too wide for the sums to give them.", "A null Seebeck coefficient at one doping is where the Fermi level would lie over 0.5 eV beyond the gap, which wasn't calculated.", "The highest power factor is sought among the dopings of 10¹⁷ to 10²¹ per cm³ that give the coefficient the carriers' own sign, and leave the Fermi level within 0.5 eV of the gap. At 900 K it is still rising at one of those limits. At 300 and 900 K its coefficient is under 100 μV/K in size, so the carriers' own conduction of heat would leave a poor thermoelectric."]}, "run_times": {"this_property": ["r²SCAN+SOC single point with band energies, 9 runs (8 atoms, 5×5×5 k-mesh): from 14 s (bands at 4 k-points) to 43 s (bands at 135 k-points) on 16 vCPUs (AMD EPYC), summing to 4.4 min.", "Gaussian-process model of a hybrid's correction to the bands, 3 runs: 3 to 5 s each on 4 vCPUs (AMD EPYC), summing to 12 s.", "HSE06+SOC single point with band energies, 2 runs (8 atoms, 3×3×3 k-mesh, light settings): 91 s (bands at 15 k-points) and 2.0 min (bands at 19 k-points) on 16 vCPUs (AMD EPYC).", "BoltzTraP2, band interpolation and Boltzmann transport (8 atoms, 10 bands, 568 irreducible k-points): 46 s on 4 vCPUs (AMD EPYC).", "BoltzTraP2, band interpolation and search for valleys (8 atoms, 10 bands, 568 irreducible k-points): 42 s on 4 vCPUs (AMD EPYC).", "Together these used 2.2 vCPU-hours."]}}